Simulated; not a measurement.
{"formula": "PtIn8O8", "space_group": "Fm-3m", "property": "Seebeck coefficient against doping and temperature", "of": {"carriers": "holes"}, "method": {"name": "Boltzmann equation at a constant relaxation time, on r²SCAN's bands with spin–orbit coupling", "program": "The DFT code and BoltzTraP2 26.3.1", "known_error": "In our only tests with gaps over 1 eV in r²SCAN, on three oxides and TiCoSb, whose gaps reach 2.2 eV, it fell short of all 14 measured coefficients, typically by a third."}, "notes": ["BoltzTraP2 interpolated the bands from 47 k-points that symmetry leaves distinct, and misses further points near the edges by about 1 meV.", "Each mass is that of one parabolic band with as many holes and the same conductivity or Seebeck coefficient. Those are of the holes alone, and count the undoped crystal's own among them.", "While one sign of carrier conducts, the coefficient depends on how the relaxation time changes with energy, and not on its length. The second set of values has scattering in proportion to the density of states, which in doped crystals missed measurements by more, nearly always falling short, and sometimes had the wrong sign.", "Doping only moves the Fermi level in the static crystal's bands, which is crude at 10²¹ per cm³. Phonon drag and polarons are left out, and whether the crystal can be so doped or so heated isn't calculated.", "The remaining notes are on the crystal's structure and ground state.", "The gap of an oxide of Zn, Cd, In or tetravalent Sn in r²SCAN is often half the real one."], "caution": "Some of these results are doubtful; see the notes after them.", "structure": {"cell": {"a": 10.257}, "sites": [["Pt", "4a", 0, 0, 0], ["In", "8c", 0.25, 0.25, 0.25], ["In", "24e", 0.2559, 0, 0], ["O", "32f", 0.3662, 0.3662, 0.3662]], "relaxed_in": "r²SCAN", "starting_structure": "a guess, made by putting other elements into another crystal's structure, and relaxing or resizing it with learned potentials"}, "values": {"net_doping_per_cm3": [1e+18, 1e+19, 1e+20, 1e+21], "seebeck_coefficient_microvolt_per_K": {"300 K": [752, 554, 356, 161], "600 K": [792, 594, 395, 192], "900 K": [214, 601, 412, 210]}, "seebeck_coefficient_with_scattering_by_density_of_states_microvolt_per_K": {"300 K": [735, 536, 340, 154], "600 K": [677, 596, 398, 200], "900 K": [-660, -247, 423, 248]}, "conductivity_over_relaxation_time_1e18_per_ohm_m_s": {"300 K": [0.0061, 0.061, 0.61, 6.0], "600 K": [0.0054, 0.054, 0.53, 5.1], "900 K": [0.0075, 0.046, 0.45, 4.3]}, "undoped_seebeck_coefficient_microvolt_per_K": {"900 K": -518}, "undoped_seebeck_coefficient_with_scattering_by_density_of_states_microvolt_per_K": {"900 K": -496}, "undoped_conductivity_over_relaxation_time_1e18_per_ohm_m_s": {"900 K": 0.023}, "undoped_carriers_of_each_sign_per_cm3": {"900 K": 1.3e+17}, "fermi_level_below_the_valence_band_top_eV": {"300 K": [-0.17, -0.11, -0.05, 0.02], "600 K": [-0.38, -0.26, -0.14, -0.01], "900 K": [-0.61, -0.43, -0.25, -0.06]}, "conductivity_mass_in_electron_masses": {"300 K": [4.6, 4.6, 4.6, 4.7], "600 K": [5.3, 5.3, 5.3, 5.5], "900 K": [6.2, 6.2, 6.2, 6.5]}, "seebeck_mass_in_electron_masses": {"300 K": [7.4, 7.4, 7.4, 6.8], "600 K": [5.1, 5.0, 5.0, 4.5], "900 K": [3.9, 3.9, 3.8, 3.5]}, "highest_power_factor_over_relaxation_time_1e10_W_per_m_K2_s": {"300 K": 16, "600 K": 19, "900 K": 19}, "doping_at_that_power_factor_per_cm3": {"300 K": 9e+20, "600 K": 1e+21, "900 K": 1e+21}, "seebeck_coefficient_at_that_power_factor_microvolt_per_K": {"300 K": 170, "600 K": 192, "900 K": 210}, "gap_of_these_bands_eV": 1.08}, "ground_state": {"method": "r²SCAN", "program": "dft", "energy_above_hull_meV_per_atom": 0, "magnetic_order": "none"}, "notes_on_the_results": {"notes": ["The undoped crystal's own electrons and holes change the coefficient by 10 μV/K or more up to 10¹⁸ per cm³ at 900 K, and the second set's often at heavier doping and lower temperature too. Those values hang on the gap, and on giving electrons and holes the same relaxation time. r²SCAN usually makes a gap too narrow. HSE06 gives these bands a gap of 1.66 eV.", "The bands have a gap of 1.08 eV, against a gap of 1.17 eV without spin–orbit coupling.", "Within 0.3 eV of their top, the valence bands have maxima at Γ (one valley, shared by 2 bands).", "The undoped values hang on the gap, and the coefficient above all on the assumption that electrons and holes have the same relaxation time. At 300 and 600 K the gap is too wide for the sums to give them.", "The highest power factor is sought among the dopings of 10¹⁷ to 10²¹ per cm³ that give the coefficient the carriers' own sign, and leave the Fermi level within 0.5 eV of the gap. At 600 and 900 K it is still rising at one of those limits."]}, "run_times": {"this_property": ["r²SCAN+SOC single point with band energies, 4 runs (17 atoms, 4×4×4 k-mesh): from 9 s (bands at 7 k-points) to 26 s (bands at 42 k-points) on 16 vCPUs, summing to 63 s.", "BoltzTraP2, band interpolation and Boltzmann transport (17 atoms, 4 bands, 47 irreducible k-points): 3 s on 4 vCPUs (AMD EPYC).", "BoltzTraP2, band interpolation and search for valleys (17 atoms, 4 bands, 47 irreducible k-points): 4 s on 4 vCPUs (AMD EPYC).", "Together these used 17 vCPU-minutes."]}}